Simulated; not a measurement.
{"formula": "HfTiS4", "space_group": "C2/m", "property": "Seebeck coefficient against doping and temperature", "of": {"carriers": "holes"}, "method": {"name": "Boltzmann equation at a constant relaxation time, on HSE06's bands with spin–orbit coupling, as our own script fitted them to its levels and r²SCAN's", "program": "The DFT code and BoltzTraP2 26.3.1", "known_error": "In our tests on 16 doped crystals with gaps under 1 eV in r²SCAN, it missed 66 measured coefficients by 20 μV/K in the median, and nine in ten by under 70."}, "notes": ["BoltzTraP2 interpolated the bands from 613 k-points that symmetry leaves distinct, and misses further points near the edges by about 1 meV.", "Each mass is that of one parabolic band with as many holes and the same conductivity or Seebeck coefficient. Those are of the holes alone, and count the undoped crystal's own among them.", "The values without an axis are for grains of all orientations side by side. In so low a symmetry the axes are the conductivity's principal ones, which are found anew at each doping and temperature.", "While one sign of carrier conducts, the coefficient depends on how the relaxation time changes with energy, and not on its length. The second set of values has scattering in proportion to the density of states, which in doped crystals missed measurements by more, nearly always falling short, and sometimes had the wrong sign.", "The highest power factor is sought among the dopings of 10¹⁷ to 10²¹ per cm³ that give the coefficient the carriers' own sign, and leave the Fermi level within 0.5 eV of the gap.", "Doping only moves the Fermi level in the static crystal's bands, which is crude at 10²¹ per cm³. Phonon drag and polarons are left out, and whether the crystal can be so doped or so heated isn't calculated."], "caution": "Some of these results are doubtful; see the notes after them.", "values": {"net_doping_per_cm3": [1e+18, 1e+19, 1e+20, 1e+21], "seebeck_coefficient_microvolt_per_K": {"300 K": [559, 363, 181, 52], "600 K": [652, 455, 261, 96], "900 K": [612, 505, 310, 131]}, "seebeck_coefficient_with_scattering_by_density_of_states_microvolt_per_K": {"300 K": [442, 256, 128, 32], "600 K": [586, 390, 209, 67], "900 K": [596, 452, 261, 96]}, "seebeck_coefficient_by_axis_microvolt_per_K": {"best conducting": {"300 K": [573, 375, 178, 35], "600 K": [638, 439, 242, 72], "900 K": [660, 481, 284, 105]}, "second": {"300 K": [543, 350, 182, 60], "600 K": [662, 465, 274, 108], "900 K": [614, 520, 326, 142]}, "third": {"300 K": [550, 356, 186, 63], "600 K": [668, 470, 278, 111], "900 K": [545, 524, 330, 146]}}, "conductivity_over_relaxation_time_1e18_per_ohm_m_s": {"300 K": [0.047, 0.46, 4.4, 41], "600 K": [0.043, 0.43, 4.2, 40], "900 K": [0.047, 0.41, 4.1, 40]}, "conductivity_over_relaxation_time_by_axis_1e18_per_ohm_m_s": {"best conducting": {"300 K": [0.065, 0.65, 6.5, 46], "600 K": [0.059, 0.58, 5.7, 43], "900 K": [0.056, 0.51, 5.0, 40]}, "second": {"300 K": [0.04, 0.39, 3.5, 39], "600 K": [0.036, 0.36, 3.6, 40], "900 K": [0.043, 0.38, 3.8, 40]}, "third": {"300 K": [0.035, 0.34, 3.1, 37], "600 K": [0.033, 0.33, 3.3, 38], "900 K": [0.042, 0.35, 3.6, 39]}}, "undoped_seebeck_coefficient_microvolt_per_K": {"600 K": 115, "900 K": 101}, "undoped_seebeck_coefficient_with_scattering_by_density_of_states_microvolt_per_K": {"600 K": 320, "900 K": 292}, "undoped_seebeck_coefficient_by_axis_microvolt_per_K": {"best conducting": {"600 K": -347, "900 K": -196}, "second": {"600 K": 108, "900 K": 52}, "third": {"600 K": 780, "900 K": 632}}, "undoped_conductivity_over_relaxation_time_1e18_per_ohm_m_s": {"600 K": 0.00031, "900 K": 0.021}, "undoped_conductivity_over_relaxation_time_by_axis_1e18_per_ohm_m_s": {"best conducting": {"600 K": 0.00038, "900 K": 0.026}, "second": {"600 K": 0.00028, "900 K": 0.02}, "third": {"600 K": 0.00027, "900 K": 0.017}}, "undoped_carriers_of_each_sign_per_cm3": {"600 K": 4000000000000000.0, "900 K": 2.9e+17}, "fermi_level_below_the_valence_band_top_eV": {"300 K": [-0.09, -0.03, 0.04, 0.22], "600 K": [-0.25, -0.13, 0.0, 0.21], "900 K": [-0.42, -0.25, -0.07, 0.19]}, "conductivity_mass_in_electron_masses": {"300 K": [0.6, 0.61, 0.64, 0.69], "600 K": [0.66, 0.66, 0.67, 0.7], "900 K": [0.68, 0.68, 0.69, 0.71]}, "seebeck_mass_in_electron_masses": {"300 K": [1.7, 1.7, 1.7, 1.7], "600 K": [1.7, 1.7, 1.7, 1.7], "900 K": [1.7, 1.7, 1.7, 1.7]}, "highest_power_factor_over_relaxation_time_1e10_W_per_m_K2_s": {"300 K": 15, "600 K": 39, "900 K": 69}, "doping_at_that_power_factor_per_cm3": {"300 K": 2e+20, "600 K": 5e+20, "900 K": 8e+20}, "seebeck_coefficient_at_that_power_factor_microvolt_per_K": {"300 K": 145, "600 K": 136, "900 K": 144}, "gap_of_these_bands_eV": 1.09}, "structure": {"cell": {"a": 13.117, "b": 3.528, "c": 6.107, "beta": 117.63}, "sites": [["Hf", "2a", 0, 0, 0], ["Ti", "2d", 0, 0.5, 0.5], ["S", "4i", 0.1209, 0, 0.7768], ["S", "4i", 0.3764, 0, 0.6996]], "relaxed_in": "r²SCAN+rVV10", "starting_structure": "a calculated one from the Alexandria database"}, "ground_state": {"method": "r²SCAN+rVV10", "program": "dft", "energy_above_hull_meV_per_atom": 18, "magnetic_order": "none"}, "notes_on_the_results": {"notes": ["The bands are r²SCAN's, corrected by a fit to HSE06's own levels at 65 k-points. Near the edges the fit misses a point that is left out of it by about 6 meV, on average.", "The bands have a gap of 1.09 eV, against a gap of 0.55 eV in r²SCAN with spin–orbit coupling.", "Within 0.3 eV of their top, the valence bands have maxima at Γ (one valley), at Γ (one valley, 0.02 eV lower) and at Γ (one valley, 0.18 eV lower).", "The undoped crystal's own electrons and holes change the coefficient by 10 μV/K or more up to 10¹⁸ per cm³ at 900 K, and the second set's often at heavier doping and lower temperature too. Those values hang on the gap, and on giving electrons and holes the same relaxation time.", "The undoped values hang on the gap, and the coefficient above all on the assumption that electrons and holes have the same relaxation time. At 600 K they hold only for a perfect crystal, since a real one's defects can outnumber so few carriers. At 600 K the coefficient can be tens of μV/K off, since the sums count no state over 18 kT from the Fermi level. At 300 K the gap is too wide for the sums to give them.", "The remaining notes are on the crystal's structure and ground state.", "At its size, the gap in r²SCAN+rVV10 is typically 20 to 40% too narrow, by our tests, and can be under half the real one."]}, "run_times": {"this_property": ["r²SCAN single point, 2 runs (6 atoms): 8 s (80 k-points) and 11 s (288 k-points) on 4 vCPUs (AMD EPYC).", "r²SCAN single point with band energies (6 atoms, 200 k-points, bands at 285 k-points): 8 s on 16 vCPUs (AMD EPYC).", "r²SCAN single point with band energies (6 atoms, 200 k-points, bands at 46 k-points): 15 s on 4 vCPUs (AMD EPYC).", "r²SCAN+SOC single point with band energies, 8 runs (6 atoms, 135 k-points): from 8 s (bands at 18 k-points) to 28 s (bands at 149 k-points) on 16 vCPUs (Intel Xeon), summing to 2.1 min.", "Gaussian-process model of a hybrid's correction to the bands, 3 runs: 2 to 3 s each on 4 vCPUs (Intel Xeon), summing to 7 s.", "HSE06+SOC single point with band energies, 2 runs (6 atoms, 48 k-points, light settings): 77 s (bands at 20 k-points) and 1.7 min (bands at 27 k-points) on 16 vCPUs (Intel Xeon).", "BoltzTraP2, band interpolation and Boltzmann transport (6 atoms, 7 bands, 613 irreducible k-points): 9 s on 4 vCPUs (Intel Xeon).", "BoltzTraP2, band interpolation and search for valleys (6 atoms, 7 bands, 613 irreducible k-points): 8 s on 4 vCPUs (Intel Xeon).", "Together these used 87 vCPU-minutes."]}}